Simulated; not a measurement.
{"formula": "ZnAs", "space_group": "Pbca", "property": "point defect", "of": {"defect": "Zn vacancy"}, "method": {"name": "HSE06 supercell at one k-point, with the atoms held where r²SCAN left them after a search in PBEsol, and corrected for its size", "program": "VASP 6.6.1, with our DFT code for the band gap and the permittivities, and pydefect 0.10.1 for the correction"}, "notes": ["Charges from +2 to −2 were calculated, in a supercell of 64 atoms whose images lie 11.4 Å apart. There, at one mean-value k-point, away from Γ, VASP relaxed eight defect structures with PBEsol, and then, with r²SCAN, the best at each charge that the defect held. A relaxation stops, often at its first step in the second functional, once it is predicted to gain under 4 meV more in the first or 8 meV in the second, and that gain is counted. One that runs out of steps may have up to 50 meV left. The size correction (after Kumagai and Oba) uses a static permittivity of 21 to 25 by axis.", "A shallow level's depth isn't the hybrid's own, since the model takes its mass and permittivity from the study in r²SCAN."], "caution": "Some of these results are doubtful; see the notes after them.", "values": {"host_band_gap_eV": 0.9, "stable_charges": [0, -1, -2], "further_charges_may_be_stable": true, "transition_levels": [{"charges": "0/-1", "above_valence_band_eV": 0.0, "below_conduction_band_eV": 0.9, "kind": "shallow acceptor"}, {"charges": "-1/-2", "above_valence_band_eV": 0.03, "below_conduction_band_eV": 0.87, "kind": "shallow acceptor"}]}, "structure": {"cell": {"a": 5.676, "b": 7.24, "c": 7.563}, "sites": [["Zn", "8c", 0.0361, 0.1149, 0.1333], ["As", "8c", 0.1367, 0.5738, 0.8991]], "relaxed_in": "r²SCAN", "starting_structure": "a measured one from the Crystallography Open Database"}, "ground_state": {"method": "r²SCAN", "program": "our DFT code", "energy_above_hull_meV_per_atom": 23, "magnetic_order": "none"}, "notes_on_the_results": {"notes": ["VASP then ran HSE06 on two of the defect's structures and on the perfect cell, with the atoms held. Those are the states that were stable in r²SCAN or might become so, and the hybrid hasn't tested any other charge. The valence-band top is the perfect cell's highest level, moved by r²SCAN's step from its k-point to the true top, and the gap of 0.9 eV is HSE06's by our DFT code.", "As the Fermi level rises through the gap, the defect's charge goes from 0 to −1, then −2. (0/−1) is shallow: no deeper state of its hole was found, and a hydrogen-like model with a calculated band mass of 0.32 free-electron masses binds it by under 0.01 eV. (−1/−2) is shallow: no deeper state of its hole was found, and a hydrogen-like model with a calculated band mass of 0.32 free-electron masses binds it by roughly 0.033 eV. No positive state was found to be stable in the gap.", "Counting from the valence-band top, the study from r²SCAN's energies, in the same gap, has (0/−1) shallow, under 0.01 eV from the valence-band top by a hydrogen-like model; (−1/−2) shallow, about 0.033 eV from the valence-band top by a hydrogen-like model.", "At a charge of −2, its 4 nearest As (at first 2.47 to 2.66 Å away) move by under 0.05 Å on average, and its nearest Zn (at first 2.65 Å away) moves about 0.45 Å inwards.", "The study in r²SCAN has these doubts, which the hybrid hasn't tested. Two or more of the vacancy's holes can bond the anions around it in many ways, and the search began from few of those. In our tests on cations' vacancies a wider one lowered some states by over 1 eV, and changed the stable charges of 25 of 38, mostly by adding a positive one low in the gap. So at the charges that hold that many holes the energy may be too high, and a stable charge or a level may be missing or wrong.", "The remaining notes are on the crystal's structure and ground state.", "At its size, the gap in r²SCAN is typically 20 to 40% too narrow, by our tests, and can be under half the real one."], "on_the_method": {"known_error": "This sort of defect wasn't checked systematically, but donors' levels deeper than 0.1 eV were 0.3 eV from measured ones on average, and anion vacancies' 0.5 eV."}}, "run_times": {"this_property": ["Our DFT code, r²SCAN single point (16 atoms, 36 k-points): 6 s on 4 vCPUs (Intel Xeon 6975P-C).", "Our DFT code, HSE06 single point with band energies (16 atoms, 54 k-points, bands at 7 k-points): 4.7 min on 16 vCPUs (AMD EPYC).", "Our DFT code, r²SCAN single point with band energies (16 atoms, 64 k-points, bands at 4 k-points): 10 s on 4 vCPUs (Intel Xeon 6975P-C).", "Our DFT code, r²SCAN DFPT Γ-point phonons, permittivity and Born charges with their ground state (16 atoms, 72 k-points, 336-point k-mesh for the density and further k-points of its own for the field's response): 9 s on one H100 GPU.", "pydefect, finite-size charge corrections, 9 runs: 2 to 3 s each on 4 vCPUs (AMD EPYC), summing to 21 s.", "Its runs, timed or not, include those on the perfect crystal, and the semilocal search for the defect's structures."]}}